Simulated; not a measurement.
{"formula": "Hf2NbBi", "space_group": "P4/mmm", "property": "Bader charges", "method": {"name": "r²SCAN, with Bader's analysis of the density", "program": "our DFT code", "known_error": "In our tests on over 100 crystals, our DFT code's and VASP's mean charges of an element differed by 0.01 e in the median, and by about 0.3 e at most, in perchlorates, where our DFT code's match a calculation with all the electrons."}, "notes": ["A Bader charge is not an oxidation state: in a salt it's usually smaller, and in an alloy it also counts how the atoms share the space.", "Our own script averages the atoms' charges, and gives any maximum of the density on a bond between two like atoms of a non-metal or metalloid to those atoms.", "Electrons between the atoms, as in an electride, count as an atom's unless the density has a maximum there.", "The values leave out spin–orbit coupling."], "values": {"mean_charges_e": {"Hf": 0.77, "Nb": -0.35, "Bi": -1.19}, "mean_basin_volumes_Å3": {"Hf": 18.0, "Nb": 21.6, "Bi": 28.3}}, "structure": {"cell": {"a": 3.672, "c": 6.365}, "sites": [["Hf", "2g", 0, 0, 0.2372], ["Nb", "1c", 0.5, 0.5, 0], ["Bi", "1d", 0.5, 0.5, 0.5]], "relaxed_in": "r²SCAN", "starting_structure": "a calculated one from the Open Quantum Materials Database"}, "ground_state": {"method": "r²SCAN", "program": "our DFT code", "energy_above_hull_meV_per_atom": 0, "magnetic_order": "none"}, "run_times": {"this_property": ["Our DFT code, r²SCAN single point with Bader charges (4 atoms, 2,366 k-points): 25 s on 4 vCPUs (AMD EPYC)."]}}